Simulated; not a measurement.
{"formula": "Cs2KPmCl6", "space_group": "P2_1/c", "property": "orbital make-up of the electronic states", "method": {"name": "r²SCAN+rVV10, with Löwdin's projections of the states", "program": "our DFT code", "known_error": "In our tests on 61 crystals, our DFT code and VASP agreed within 0.05 eV on a centre and 1 point on a share nine times in ten, but another choice of orbitals often changes a share by 10 to 60% of itself, and typically moves a centre by 0.1 eV, or by 0.3 for an early metal's d and 0.7 for a metal's p."}, "notes": ["Our DFT code projects the states on free atoms' orbitals, made orthogonal by Löwdin's method, and our own script averages over energy, so counts and shares are approximate.", "A shell's centre is the mean energy of the middle 80% of its filled states, over all its element's atoms, and its marks are the means around their 10% and 90% points. Its count includes its share of the bonds, so a formally empty shell has one too.", "Energies are from the valence-band top, and states are counted down to −17 eV. A shell may have gaps between its marks, so its centre is a mean and needn't be a level. Weight in a distant band can pull a mark far out, and the centre too.", "The shares of the highest filled and the lowest empty state are means over any states that are degenerate with them. Those within 0.3 eV can differ, since a flatter band nearby can outweigh that state.", "The rest of the states lies in shells that aren't named, such as most elements' outer s, or in no orbital, as between the atoms. Most metals' empty p shells aren't projected on, so their neighbours' counts and shares take in part of that weight.", "The empty d shell of Cs isn't projected on, so the other atoms' shares take in part of that weight.", "The d shell of Pm is wide enough to take in part of the neighbours' states, so its weight in the filled states can be too high.", "These states are calculated without spin–orbit coupling, which would split Cs 5p.", "The remaining notes are on the crystal's structure and ground state.", "Pm is calculated as trivalent, with its 4f electrons held in the core, so their moment and levels are left out. Its PAW file is pslibrary's, regenerated with an added f projector that was set by agreement with VASP.", "The gap in r²SCAN+rVV10 is usually too narrow, but the 4f levels that are left out, above all Pr's and Tb's, can really lie inside a wide gap, and make the real one narrower still."], "caution": "The crystal's structure or ground state is in some doubt; see the notes after the results.", "values": {"filled_shells": {"Cs 5p": {"electrons_per_atom": 6.0, "centre_eV": -5.63, "lower_mark_eV": -5.7, "upper_mark_eV": -5.6}, "K 3p": {"electrons_per_atom": 6.0, "centre_eV": -10.63, "lower_mark_eV": -10.7, "upper_mark_eV": -10.6}, "Pm 5d": {"electrons_per_atom": 1.6, "centre_eV": null, "lower_mark_eV": null, "upper_mark_eV": -0.9}, "Cl 3p": {"electrons_per_atom": 5.6, "centre_eV": -0.66, "lower_mark_eV": -1.5, "upper_mark_eV": -0.1}}, "shares_within_0.3_eV_of_the_valence_band_top_percent": {"Cl 3p": 98, "the rest": 2}, "shares_within_0.3_eV_of_the_conduction_band_bottom_percent": {"Pm 5d": 80, "Cl 3p": 10, "the rest": 10}, "shares_of_the_highest_filled_state_percent": {"Cl 3p": 99, "the rest": 1}, "shares_of_the_lowest_empty_state_percent": {"Pm 5d": 76, "Cl 3p": 9, "the rest": 15}}, "structure": {"cell": {"a": 7.722, "b": 8.034, "c": 13.579, "beta": 124.34}, "sites": [["Cs", "4e", 0.2344, 0.0561, 0.7505], ["K", "2a", 0, 0, 0], ["Pm", "2d", 0.5, 0, 0.5], ["Cl", "4e", 0.1776, 0.1871, 0.4652], ["Cl", "4e", 0.2793, 0.7176, 0.4647], ["Cl", "4e", 0.3316, 0.013, 0.2631]], "relaxed_in": "r²SCAN+rVV10", "starting_structure": "a calculated one from the Alexandria database"}, "ground_state": {"method": "r²SCAN+rVV10", "program": "our DFT code", "energy_above_hull_meV_per_atom": 10, "magnetic_order_without_4f_moments": "none"}, "notes_on_the_results": {"notes": ["Part of Pm 5d lies far down, among the s bands, which pull its lower mark down to −12.9 eV, and can pull its centre too, which comes out at −2.69 eV, so neither is given as a value.", "The highest energy at which Cs 5p holds most of the states is −5.57 eV, and the next band begins 3.70 eV above that. The highest energy at which K 3p holds most of the states is −10.57 eV, and the next band begins 4.85 eV above that.", "The remaining notes are on the crystal's structure and ground state.", "Learned potentials relaxed some other structures of this formula and put them higher, and DFT didn't calculate them, so one may still be lower."]}, "run_times": {"this_property": ["Our DFT code, r²SCAN+rVV10 single point with density of states (20 atoms, 36 k-points, 245-point k-mesh for the density of states): 73 s on 16 vCPUs (Intel Xeon)."]}}